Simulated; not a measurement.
{"material": "amorphous Zn₅₇Ga₂₅Sn₁₈ oxide", "family": "amorphous oxide semiconductors", "design": {"base": "Zn", "second": "Ga", "second_percent": 25, "third": "Sn", "third_percent": 18, "fourth": null, "fourth_percent": 0}, "nominal_atomic_percent": {"Ga": 10.85, "O": 56.62, "Sn": 7.81, "Zn": 24.73}, "method": "One cell of this glass, which learned potentials quenched from the melt and DFT then relaxed. One cell's values scatter about the glass's. Springs kept the hot anions from pairing. So fast a quench leaves more disorder than a real glass has, and the composition may really crystallise or unmix. VASP then calculated the cells in r²SCAN+rVV10 at one k-point, without spin. A cell counts as relaxed if no force is over 0.15 eV/Å. A learned potential proposes how the ions follow a strain or a field, and directions in which it slides are pinned. That can leave one cell's modulus a fifth too high. The moduli are Voigt's averages, an upper bound. Neighbours are counted within 1.32 times the cation's usual distance to its three nearest anions, and their means are over the cations. The mean bond length averages each kind of bond's median. The formation energy is from the elements' crystals and molecules, whose runs had their own cutoff and k-meshes, with no correction. The electrons' responses are plain r²SCAN's. The spectrum is of independent electrons on a finer mesh, with the empty bands raised by HSE06's shift. Tauc's line is fitted where α is 30,000 to 200,000 per cm, and no gap is given where it ends well below the cells' lowest transitions. The index is at 633 nm, from ε∞ in a finite field, with that spectrum's dispersion.", "check_against_measurements": {"summary": "Against measurements on dense films and bulk glasses of oxides and oxynitrides, this method's mean error, and its root-mean-square error in a change, were: density 1% low and 5% (45 cases); Young's modulus 18% low and 21% (29 cases); index 1% high and 3% (34 cases); dielectric constant κ 3% low and 37% (76 cases); Tauc gap 13% low and 23% (31 cases, and 1 with no value). Over amorphous materials of all sorts, they were 1% high and 2% for 50 bond lengths, and 1% high and 13% for 53 coordination numbers. No formation energy or thermal conductivity was compared.", "properties": {"density": {"bar": "met", "least_change_taken_as_resolved": "12%"}, "Young's modulus": {"bar": "missed, with an error in a change of 21% (23% among films), against a bar of 11% and 64% for predicting no change", "least_change_taken_as_resolved": "26%"}, "refractive index": {"bar": "missed, with an error in a change of 4.1% among films, against a bar of 3.5% and 19% for predicting no change", "least_change_taken_as_resolved": "7%"}, "dielectric constant κ": {"bar": "missed, with an error in a change of 37% (45% among films), against a bar of 15% and 90% for predicting no change", "least_change_taken_as_resolved": "57%"}, "mean bond length": {"bar": "missed, with an error in a change of 2.7% among films, against a bar of 2% and 22% for predicting no change", "least_change_taken_as_resolved": "4%"}, "mean coordination number": {"bar": "missed, with an error in a change of 13% (15% among films), against a bar of 10% and 69% for predicting no change", "least_change_taken_as_resolved": "17%"}}}, "atoms_in_the_cell": {"Ga": 12, "O": 57, "Sn": 7, "Zn": 25}, "density_g_per_cm3": 5.762, "youngs_modulus_gpa": 101.362, "mean_coordination": 4.568, "mean_bond_length_angstrom": 1.977, "formation_energy_ev_per_atom": -1.74, "bulk_modulus_gpa": 115.748, "shear_modulus_gpa": 37.429, "failures": [], "structure_from_the_learned_potential": {"cubic_cell_side_angstrom": 10.697, "positions_angstrom": {"Ga": [[9.168, 6.217, 4.775], [3.542, 8.77, 1.261], [4.771, 3.49, 0.359], [1.649, 4.649, 10.425], [7.419, 4.647, 1.813], [8.031, 3.478, 9.791], [7.475, 9.59, 3.073], [2.073, 3.967, 4.933], [3.222, 8.351, 5.273], [8.274, 1.661, 2.119], [0.311, 8.575, 4.126], [2.162, 2.669, 7.724]], "O": [[5.353, 4.97, 7.607], [10.128, 6.123, 6.393], [3.885, 4.509, 4.961], [3.865, 2.295, 7.239], [6.936, 3.02, 2.522], [8.774, 2.756, 0.636], [10.445, 0.425, 9.416], [1.212, 6.182, 0.923], [3.952, 6.915, 1.766], [6.091, 1.005, 6.779], [8.408, 5.168, 8.851], [4.038, 3.458, 2.079], [2.05, 2.305, 4.169], [4.874, 1.821, 10.382], [1.858, 1.214, 0.944], [6.545, 9.788, 4.691], [1.675, 9.017, 1.251], [2.9, 7.33, 6.847], [9.209, 9.366, 3.501], [1.522, 4.151, 6.756], [9.845, 0.628, 1.353], [0.447, 5.64, 9.205], [5.294, 8.997, 7.496], [1.707, 2.9, 9.472], [9.832, 3.013, 9.031], [10.231, 7.006, 3.434], [9.675, 8.125, 0.199], [8.959, 4.711, 3.704], [7.537, 7.044, 4.919], [6.047, 5.358, 2.941], [1.435, 4.842, 3.472], [2.047, 7.798, 4.022], [2.952, 7.687, 9.965], [4.415, 9.054, 2.935], [8.531, 1.496, 4.034], [9.491, 3.206, 6.444], [6.484, 4.35, 0.084], [3.405, 10.164, 5.504], [7.055, 8.023, 2.182], [3.056, 10.443, 8.581], [7.84, 8.171, 7.676], [5.07, 1.621, 4.178], [3.528, 4.691, 10.31], [0.72, 3.629, 1.089], [7.421, 10.365, 9.741], [6.544, 3.475, 5.361], [8.849, 5.648, 1.235], [1.169, 1.226, 7.001], [4.905, 7.4, 5.085], [8.95, 0.125, 6.752], [0.158, 8.775, 5.958], [0.514, 8.502, 8.574], [4.49, 9.859, 0.198], [0.761, 10.441, 3.957], [7.075, 0.253, 1.928], [7.09, 2.579, 8.521], [5.93, 7.15, 9.922]], "Sn": [[5.474, 7.246, 3.099], [1.005, 7.81, 10.441], [0.089, 2.025, 10.664], [10.221, 4.574, 7.671], [6.601, 8.312, 6.103], [5.25, 3.546, 3.699], [5.707, 3.041, 7.144]], "Zn": [[9.19, 10.086, 10.575], [6.541, 8.744, 9.17], [8.982, 7.521, 2.027], [9.952, 1.618, 7.505], [7.483, 0.649, 8.072], [6.8, 1.119, 4.965], [4.529, 10.633, 3.861], [9.277, 6.282, 10.145], [6.544, 5.736, 8.885], [3.278, 0.68, 10.343], [2.198, 2.767, 2.271], [9.648, 0.108, 4.834], [4.303, 0.257, 7.135], [4.149, 5.814, 6.371], [3.629, 8.536, 8.423], [6.001, 0.37, 0.335], [1.875, 0.728, 5.208], [0.866, 10.633, 2.055], [4.316, 6.392, 10.547], [9.517, 8.988, 7.319], [1.174, 10.37, 8.29], [8.479, 3.306, 4.856], [10.477, 4.921, 2.379], [2.201, 6.391, 2.663], [0.947, 7.282, 6.971]]}}, "structure_relaxed_by_dft": {"cubic_cell_side_angstrom": 10.669, "positions_angstrom": {"Ga": [[9.124, 6.197, 4.734], [3.538, 8.729, 1.245], [4.776, 3.482, 0.355], [1.65, 4.635, 10.388], [7.437, 4.64, 1.846], [8.016, 3.49, 9.774], [7.454, 9.557, 3.069], [2.052, 3.967, 4.917], [3.209, 8.323, 5.279], [8.257, 1.655, 2.117], [0.309, 8.551, 4.115], [2.152, 2.659, 7.697]], "O": [[5.333, 4.953, 7.592], [10.085, 6.103, 6.351], [3.866, 4.513, 4.936], [3.851, 2.291, 7.2], [6.9, 2.997, 2.506], [8.763, 2.765, 0.649], [10.414, 0.429, 9.375], [1.205, 6.157, 0.921], [3.946, 6.875, 1.777], [6.077, 1.0, 6.766], [8.387, 5.168, 8.795], [4.024, 3.451, 2.069], [2.029, 2.301, 4.153], [4.869, 1.815, 10.333], [1.862, 1.203, 0.935], [6.523, 9.762, 4.691], [1.663, 8.987, 1.252], [2.885, 7.298, 6.855], [9.194, 9.338, 3.499], [1.508, 4.157, 6.743], [9.827, 0.626, 1.349], [0.452, 5.642, 9.164], [5.282, 8.984, 7.496], [1.703, 2.884, 9.448], [9.811, 3.017, 9.011], [10.203, 6.982, 3.409], [9.644, 8.119, 0.189], [8.885, 4.698, 3.632], [7.494, 7.032, 4.887], [6.032, 5.34, 2.943], [1.397, 4.844, 3.469], [2.045, 7.776, 4.014], [2.951, 7.661, 9.967], [4.417, 9.033, 2.916], [8.52, 1.488, 4.028], [9.468, 3.191, 6.419], [6.476, 4.354, 0.081], [3.402, 10.136, 5.502], [7.035, 7.992, 2.164], [3.04, 10.416, 8.559], [7.818, 8.125, 7.675], [5.049, 1.622, 4.177], [3.526, 4.67, 10.263], [0.724, 3.614, 1.088], [7.404, 10.347, 9.728], [6.533, 3.471, 5.351], [8.836, 5.646, 1.189], [1.156, 1.22, 6.972], [4.889, 7.381, 5.094], [8.919, 0.116, 6.739], [0.168, 8.76, 5.955], [0.503, 8.472, 8.555], [4.495, 9.811, 0.165], [0.773, 10.413, 3.951], [7.058, 0.247, 1.922], [7.09, 2.576, 8.498], [5.925, 7.135, 9.912]], "Sn": [[5.467, 7.221, 3.113], [0.999, 7.781, 10.414], [0.094, 2.017, 10.635], [10.181, 4.568, 7.645], [6.581, 8.294, 6.104], [5.234, 3.541, 3.692], [5.697, 3.029, 7.131]], "Zn": [[9.165, 10.064, 10.546], [6.51, 8.739, 9.178], [8.959, 7.505, 2.001], [9.92, 1.606, 7.501], [7.463, 0.645, 8.06], [6.788, 1.12, 4.957], [4.514, 10.601, 3.859], [9.227, 6.309, 10.077], [6.519, 5.719, 8.866], [3.27, 0.676, 10.313], [2.193, 2.755, 2.262], [9.644, 0.115, 4.839], [4.298, 0.254, 7.125], [4.121, 5.794, 6.372], [3.625, 8.512, 8.426], [5.975, 0.373, 0.349], [1.886, 0.728, 5.195], [0.872, 10.606, 2.059], [4.324, 6.36, 10.53], [9.491, 8.95, 7.318], [1.166, 10.329, 8.24], [8.465, 3.302, 4.836], [10.452, 4.929, 2.328], [2.205, 6.366, 2.664], [0.939, 7.242, 6.961]]}}, "run_times": ["melt and quench on the learned potential PET-MAD-S 1.6 (with VASP's single points, to correct its pressure), 6 runs (97 to 101 atoms): 2,107 to 4,587 s each on 16 vCPUs (AMD EPYC, Intel Xeon).", "r²SCAN+rVV10 relaxation in VASP, 6 runs (97 to 101 atoms): 821 to 2,189 s each on 16 vCPUs (AMD EPYC, Intel Xeon).", "r²SCAN response to a field in VASP, 4 runs (97 to 101 atoms): 1,418 to 4,065 s each on 16 vCPUs (AMD EPYC, Intel Xeon).", "r²SCAN+rVV10 force constants in VASP, 4 runs (97 to 101 atoms): 1,163 to 2,156 s each on 16 vCPUs (AMD EPYC, Intel Xeon).", "r²SCAN+rVV10 elastic constants in VASP, 6 runs (97 to 101 atoms): 2,314 to 3,989 s each on 16 vCPUs (AMD EPYC).", "HSE06 levels in VASP, 4 runs (97 to 101 atoms): 190 to 568 s each on 16 vCPUs (AMD EPYC, Intel Xeon).", "r²SCAN optical spectrum in VASP, 4 runs (97 to 101 atoms): 1,527 to 2,797 s each on 16 vCPUs (AMD EPYC)."]}